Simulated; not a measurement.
{"material": "amorphous Hf₆₆Si₂₁Al₁₃ oxynitride with 10% N", "family": "amorphous high-κ oxides", "design": {"base": "Hf", "second": "Al", "second_percent": 13, "third": "Si", "third_percent": 21, "fourth": null, "fourth_percent": 0, "nitrogen": 10}, "nominal_atomic_percent": {"Al": 4.57, "Hf": 23.22, "N": 6.48, "O": 58.34, "Si": 7.39}, "method": "One cell of this glass, which learned potentials quenched from the melt and DFT then relaxed. One cell's values scatter about the glass's. Springs kept the hot anions from pairing. So fast a quench leaves more disorder than a real glass has, and the composition may really crystallise or unmix. VASP then calculated the cells in r²SCAN+rVV10 at one k-point, without spin. A cell counts as relaxed if no force is over 0.15 eV/Å. A learned potential proposes how the ions follow a strain or a field, and directions in which it slides are pinned. That can leave one cell's modulus a fifth too high. The moduli are Voigt's averages, an upper bound. Neighbours are counted within 1.32 times the cation's usual distance to its three nearest anions, and their means are over the cations. The mean bond length averages each kind of bond's median. The formation energy is from the elements' crystals and molecules, whose runs had their own cutoff and k-meshes, with no correction. The electrons' responses are plain r²SCAN's. The spectrum is of independent electrons on a finer mesh, with the empty bands raised by HSE06's shift. Tauc's line is fitted where α is 30,000 to 200,000 per cm, and no gap is given where it ends well below the cells' lowest transitions. The index is at 633 nm, from ε∞ in a finite field, with that spectrum's dispersion.", "check_against_measurements": {"summary": "Against measurements on dense films and bulk glasses of oxides and oxynitrides, this method's mean error, and its root-mean-square error in a change, were: density 1% low and 5% (45 cases); Young's modulus 18% low and 21% (29 cases); index 1% high and 3% (34 cases); dielectric constant κ 3% low and 37% (76 cases); Tauc gap 13% low and 23% (31 cases, and 1 with no value). Over amorphous materials of all sorts, they were 1% high and 2% for 50 bond lengths, and 1% high and 13% for 53 coordination numbers. No formation energy or thermal conductivity was compared.", "properties": {"density": {"bar": "met", "least_change_taken_as_resolved": "12%"}, "Young's modulus": {"bar": "missed, with an error in a change of 21% (23% among films), against a bar of 11% and 64% for predicting no change", "least_change_taken_as_resolved": "26%"}, "refractive index": {"bar": "missed, with an error in a change of 4.1% among films, against a bar of 3.5% and 19% for predicting no change", "least_change_taken_as_resolved": "7%"}, "dielectric constant κ": {"bar": "missed, with an error in a change of 37% (45% among films), against a bar of 15% and 90% for predicting no change", "least_change_taken_as_resolved": "57%"}, "Tauc gap": {"bar": "missed, with an error in a change of 23%, against a bar of 9% and 39% for predicting no change", "least_change_taken_as_resolved": "26%"}, "mean bond length": {"bar": "missed, with an error in a change of 2.7% among films, against a bar of 2% and 22% for predicting no change", "least_change_taken_as_resolved": "4%"}, "mean coordination number": {"bar": "missed, with an error in a change of 13% (15% among films), against a bar of 10% and 69% for predicting no change", "least_change_taken_as_resolved": "17%"}}}, "atoms_in_the_cell": {"Al": 5, "Hf": 23, "N": 7, "O": 57, "Si": 7}, "density_g_per_cm3": 7.83, "youngs_modulus_gpa": 163.478, "mean_coordination": 5.743, "mean_bond_length_angstrom": 2.027, "formation_energy_ev_per_atom": -3.256, "static_dielectric_constant": 17.169, "refractive_index": 2.049, "tauc_gap_ev": 4.996, "bulk_modulus_gpa": 149.667, "shear_modulus_gpa": 62.02, "electronic_dielectric_constant": 4.075, "hse06_gap_between_levels_at_gamma_ev": 4.845, "failures": [], "structure_from_the_learned_potential": {"cubic_cell_side_angstrom": 10.505, "positions_angstrom": {"Al": [[2.828, 1.486, 3.975], [7.425, 5.283, 1.713], [5.123, 3.438, 4.424], [4.161, 10.29, 0.624], [2.814, 4.142, 5.904]], "Hf": [[1.442, 6.887, 5.753], [6.738, 0.46, 2.835], [3.177, 9.044, 8.062], [2.468, 5.042, 2.888], [5.145, 3.74, 9.425], [7.206, 7.835, 4.564], [5.005, 7.497, 10.224], [9.412, 2.084, 2.712], [3.148, 1.647, 7.243], [10.424, 9.011, 3.628], [10.309, 2.399, 8.441], [7.314, 4.334, 6.354], [9.581, 5.21, 4.0], [2.319, 2.537, 0.558], [10.357, 4.666, 0.724], [4.637, 6.596, 6.118], [8.076, 7.894, 0.968], [8.016, 0.204, 6.033], [7.489, 0.283, 10.163], [2.304, 5.475, 9.194], [3.515, 8.277, 3.132], [0.272, 0.217, 0.393], [9.615, 5.526, 8.02]], "N": [[6.925, 8.561, 9.754], [9.937, 1.028, 6.571], [5.123, 8.255, 4.708], [0.319, 4.262, 9.228], [1.872, 0.006, 7.574], [3.673, 2.455, 5.395], [1.307, 0.933, 4.895]], "O": [[7.048, 2.155, 6.524], [3.096, 6.615, 4.196], [10.463, 7.012, 4.35], [1.303, 9.04, 0.176], [3.112, 3.408, 8.948], [5.821, 0.322, 0.961], [9.328, 1.173, 9.627], [8.708, 9.221, 4.748], [3.055, 7.951, 6.388], [2.458, 2.813, 2.808], [2.997, 7.424, 9.27], [9.137, 5.363, 5.978], [7.986, 1.336, 1.516], [5.914, 4.436, 7.758], [7.414, 8.709, 6.727], [1.556, 4.869, 4.869], [4.341, 8.645, 1.331], [7.945, 6.329, 3.253], [1.331, 1.528, 9.6], [2.332, 7.02, 1.819], [10.059, 3.111, 4.502], [8.007, 6.629, 8.275], [4.391, 5.523, 9.958], [4.529, 4.425, 2.807], [0.235, 2.575, 1.172], [6.39, 4.018, 1.009], [6.624, 6.299, 5.749], [1.29, 2.926, 6.738], [7.286, 8.956, 2.587], [8.763, 4.05, 2.311], [5.501, 2.188, 3.014], [4.429, 4.79, 5.334], [4.374, 2.677, 0.631], [6.858, 2.339, 9.444], [0.685, 6.478, 10.384], [5.396, 7.461, 7.966], [7.186, 0.273, 8.066], [6.34, 6.702, 1.119], [10.364, 0.242, 2.394], [4.341, 9.721, 9.488], [10.193, 7.906, 1.867], [4.893, 1.868, 8.154], [2.154, 4.572, 0.776], [8.701, 5.899, 0.564], [2.909, 5.451, 7.135], [4.299, 10.313, 6.625], [6.84, 3.844, 4.544], [6.27, 0.065, 4.89], [1.828, 9.087, 3.409], [0.493, 5.192, 2.562], [8.827, 3.631, 7.699], [0.572, 8.916, 5.763], [9.017, 9.592, 0.298], [2.718, 0.625, 1.15], [8.261, 1.154, 4.084], [3.932, 10.472, 3.885], [0.693, 6.591, 7.563]], "Si": [[1.064, 7.639, 0.946], [6.497, 1.743, 7.977], [0.335, 2.163, 5.556], [4.823, 9.889, 5.159], [0.853, 10.419, 6.254], [5.219, 3.306, 1.847], [7.015, 7.921, 8.13]]}}, "structure_relaxed_by_dft": {"cubic_cell_side_angstrom": 10.492, "positions_angstrom": {"Al": [[2.82, 1.479, 3.963], [7.425, 5.277, 1.715], [5.118, 3.423, 4.434], [4.151, 10.278, 0.624], [2.785, 4.12, 5.905]], "Hf": [[1.438, 6.883, 5.736], [6.717, 0.453, 2.84], [3.161, 9.016, 8.067], [2.466, 5.033, 2.884], [5.148, 3.737, 9.411], [7.197, 7.826, 4.563], [4.998, 7.477, 10.222], [9.395, 2.074, 2.703], [3.16, 1.633, 7.254], [10.403, 9.009, 3.621], [10.308, 2.395, 8.424], [7.311, 4.35, 6.351], [9.583, 5.201, 3.996], [2.321, 2.535, 0.555], [10.343, 4.65, 0.727], [4.617, 6.568, 6.106], [8.076, 7.877, 0.979], [8.005, 0.199, 6.026], [7.484, 0.285, 10.158], [2.3, 5.464, 9.182], [3.51, 8.271, 3.13], [0.271, 0.221, 0.384], [9.607, 5.537, 8.025]], "N": [[6.912, 8.537, 9.75], [9.925, 1.03, 6.567], [5.119, 8.251, 4.705], [0.337, 4.256, 9.214], [1.863, 0.01, 7.575], [3.666, 2.435, 5.401], [1.285, 0.921, 4.863]], "O": [[7.05, 2.168, 6.513], [3.085, 6.609, 4.201], [10.45, 7.01, 4.332], [1.305, 9.03, 0.154], [3.118, 3.391, 8.934], [5.81, 0.321, 0.971], [9.32, 1.175, 9.618], [8.701, 9.203, 4.759], [3.046, 7.933, 6.388], [2.454, 2.817, 2.806], [2.993, 7.405, 9.281], [9.136, 5.376, 5.971], [7.972, 1.332, 1.512], [5.888, 4.453, 7.732], [7.387, 8.699, 6.72], [1.536, 4.858, 4.858], [4.334, 8.64, 1.328], [7.95, 6.336, 3.229], [1.331, 1.531, 9.585], [2.338, 7.019, 1.814], [10.038, 3.11, 4.491], [7.953, 6.595, 8.23], [4.393, 5.509, 9.95], [4.527, 4.431, 2.793], [0.244, 2.564, 1.174], [6.401, 4.008, 1.008], [6.599, 6.288, 5.727], [1.292, 2.922, 6.719], [7.285, 8.95, 2.594], [8.762, 4.048, 2.299], [5.492, 2.189, 3.022], [4.396, 4.771, 5.311], [4.377, 2.674, 0.629], [6.872, 2.356, 9.432], [0.686, 6.459, 10.37], [5.359, 7.469, 7.956], [7.189, 0.272, 8.059], [6.331, 6.689, 1.127], [10.342, 0.235, 2.377], [4.329, 9.738, 9.47], [10.189, 7.897, 1.858], [4.909, 1.867, 8.153], [2.154, 4.565, 0.774], [8.69, 5.892, 0.539], [2.905, 5.434, 7.128], [4.289, 10.296, 6.628], [6.836, 3.853, 4.537], [6.258, 0.085, 4.894], [1.824, 9.068, 3.436], [0.497, 5.202, 2.55], [8.838, 3.635, 7.678], [0.566, 8.903, 5.763], [9.006, 9.573, 0.29], [2.708, 0.623, 1.159], [8.258, 1.137, 4.078], [3.936, 10.459, 3.868], [0.705, 6.585, 7.563]], "Si": [[1.071, 7.629, 0.934], [6.511, 1.746, 7.967], [0.325, 2.153, 5.54], [4.816, 9.88, 5.161], [0.851, 10.407, 6.25], [5.222, 3.304, 1.845], [6.985, 7.913, 8.126]]}}, "run_times": ["melt and quench on the learned potential PET-MAD-S 1.6 (with VASP's single points, to correct its pressure), 6 runs (97 to 102 atoms): 4,451 to 5,090 s each on 4 vCPUs (AMD EPYC, Intel Xeon).", "r²SCAN+rVV10 relaxation in VASP, 6 runs (97 to 102 atoms): 380 to 642 s each on 16 vCPUs (AMD EPYC, Intel Xeon).", "r²SCAN response to a field in VASP, 4 runs (97 to 102 atoms): 726 to 1,857 s each on 16 vCPUs (AMD EPYC, Intel Xeon).", "r²SCAN+rVV10 force constants in VASP, 4 runs (97 to 102 atoms): 459 to 781 s each on 16 vCPUs (AMD EPYC, Intel Xeon).", "r²SCAN+rVV10 elastic constants in VASP, 6 runs (97 to 102 atoms): 618 to 1,461 s each on 16 vCPUs (AMD EPYC, Intel Xeon).", "HSE06 levels in VASP, 4 runs (97 to 102 atoms): 114 to 196 s each on 16 vCPUs (AMD EPYC, Intel Xeon).", "r²SCAN optical spectrum in VASP, 4 runs (97 to 102 atoms): 599 to 973 s each on 16 vCPUs (AMD EPYC, Intel Xeon)."]}